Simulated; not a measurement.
{"formula": "NaScO2", "space_group": "R-3m", "property": "elastic stiffness", "method": {"name": "r²SCAN, from the stresses under strains of about 1% with the atoms relaxed, at 0 K", "program": "dft", "known_error": "In our tests of r²SCAN on semiconductors and insulators without moments, the bulk modulus was typically 6% from the measured one (167 crystals), and the shear modulus 4%, mostly too high (57)."}, "notes": ["The constants are the independent ones, in Voigt's notation, with x along a and y in the plane of a and b.", "The first three moduli are a polycrystal's, as Hill's means of Reuss's and Voigt's bounds, and they give the sound speeds and the Debye temperature. The hydrostatic bulk modulus is a single crystal's, in the limit of zero pressure. The minimum conductivity is Cahill's estimate of what vibrations alone would carry in the same solid fully disordered, at high temperature, and isn't the crystal's.", "An elastically stable crystal can still have unstable vibrations.", "The remaining notes are on the crystal's structure and ground state.", "The gap in r²SCAN is typically 20 to 30% too narrow, by our tests."], "caution": "The crystal's structure or ground state is in some doubt; see the notes after the results.", "structure": {"cell": {"a": 3.156, "c": 16.187}, "sites": [["Na", "3a", 0, 0, 0], ["Sc", "3b", 0, 0, 0.5], ["O", "6c", 0, 0, 0.2349]], "relaxed_in": "r²SCAN", "starting_structure": "a measured one from the Crystallography Open Database"}, "values": {"bulk_modulus_GPa": 115, "shear_modulus_GPa": 79.6, "young_modulus_GPa": 194, "poisson_ratio": 0.22, "elastically_stable": true, "elastic_constants_GPa": {"C11": 288, "C12": 72.1, "C13": 41.2, "C33": 182, "C44": 55.2, "C14": -1.4}, "density_g_per_cm3": 3.56, "hydrostatic_bulk_modulus_GPa": 111, "bulk_modulus_bounds_GPa": [111, 118], "shear_modulus_bounds_GPa": [75.4, 83.8], "universal_anisotropy_index": 0.62, "bulk_over_shear_modulus": 1.44, "young_moduli_along_x_y_z_GPa": [264, 264, 173], "linear_compressibilities_along_x_y_z_per_TPa": [2.27, 2.27, 4.46], "longitudinal_sound_speed_km_per_s": 7.87, "transverse_sound_speed_km_per_s": 4.73, "mean_sound_speed_km_per_s": 5.23, "debye_temperature_K": 687, "minimum_lattice_thermal_conductivity_W_per_m_K": 1.9}, "ground_state": {"method": "r²SCAN", "program": "dft", "energy_above_hull_meV_per_atom": 0, "magnetic_order": "none"}, "notes_on_the_results": {"notes": ["The remaining notes are on the crystal's structure and ground state.", "Learned potentials relaxed some other structures of this formula and put them higher, and DFT didn't calculate them, so one may still be lower."]}, "run_times": {"this_property": ["r²SCAN relaxation in a fixed cell for the elastic constants, 4 runs (4 atoms, 400 k-points, 3 steps): 8 to 26 s each on 4 vCPUs, summing to 59 s."]}}